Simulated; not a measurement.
{"formula": "Ni5Pt6Ga", "space_group": "Cmmm", "property": "Bader charges", "method": {"name": "r²SCAN, with Bader's analysis of the density", "program": "our DFT code", "known_error": "In our tests on over 100 crystals, our DFT code's and VASP's mean charges of an element differed by 0.01 e in the median, and by about 0.3 e at most, in perchlorates, where our DFT code's match a calculation with all the electrons."}, "notes": ["Sites are numbered by element in the order of the structure's list, and are given only where an element's atoms differ by 0.05 e or more.", "A Bader charge is not an oxidation state: in a salt it's usually smaller, and in an alloy it also counts how the atoms share the space.", "Our own script averages the atoms' charges, and gives any maximum of the density on a bond between two like atoms of a non-metal or metalloid to those atoms.", "Electrons between the atoms, as in an electride, count as an atom's unless the density has a maximum there.", "The values leave out spin–orbit coupling.", "The remaining notes are on the crystal's structure and ground state.", "r²SCAN can give a metal moments that are too large, or that the real one lacks, and can choose the wrong order."], "values": {"mean_charges_e": {"Ni": 0.42, "Pt": -0.5, "Ga": 0.9}, "charges_of_unlike_sites_e": {"Ni1": 0.45, "Ni2": 0.43, "Ni3": 0.39, "Pt1": -0.54, "Pt2": -0.48}, "mean_basin_volumes_Å3": {"Ni": 10.0, "Pt": 16.7, "Ga": 10.1}}, "structure": {"cell": {"a": 3.875, "b": 11.594, "c": 7.129}, "sites": [["Ni", "2a", 0, 0, 0], ["Ni", "4i", 0, 0.3331, 0], ["Ni", "4j", 0, 0.331, 0.5], ["Pt", "4l", 0, 0.5, 0.2463], ["Pt", "8n", 0, 0.1675, 0.2492], ["Ga", "2d", 0, 0, 0.5]], "relaxed_in": "r²SCAN", "starting_structure": "a calculated one from the Alexandria database"}, "ground_state": {"method": "r²SCAN", "program": "our DFT code", "energy_above_hull_meV_per_atom": 5, "magnetic_order": "ferromagnetic"}, "run_times": {"this_property": ["Our DFT code, r²SCAN single point with Bader charges (12 atoms, 600 k-points, spin-polarised): 57 s on 16 vCPUs (AMD EPYC)."]}}